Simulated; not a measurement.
{"formula": "CdGaON", "space_group": "Pca2_1", "property": "band gap under pressure", "method": {"name": "r²SCAN, from cells of slightly less and more volume with the shape and atoms relaxed, at 0 K", "program": "dft", "known_error": "In our tests of r²SCAN on nine mostly stiff crystals without moments, the gap's dE/d ln V was on average 1.0 eV from the measured one and its dE/dP 7 meV per GPa, though a soft crystal's error per GPa can be many times that."}, "notes": ["The remaining notes are on the crystal's structure and ground state.", "The gap of an oxide of Zn, Cd, In or tetravalent Sn in r²SCAN is often half the real one."], "values": {"gap_slope_with_pressure_meV_per_GPa": 19.0, "gap_slope_with_log_volume_eV": -2.82, "least_direct_gap_slope_with_log_volume_eV": -2.82, "hydrostatic_bulk_modulus_GPa": 148}, "structure": {"cell": {"a": 5.803, "b": 6.92, "c": 5.347}, "sites": [["Cd", "4a", 0.0711, 0.1448, 0], ["Ga", "4a", 0.0909, 0.6051, 0.0097], ["O", "4a", 0.0479, 0.1516, 0.4268], ["N", "4a", 0.1042, 0.5937, 0.3694]], "relaxed_in": "r²SCAN", "starting_structure": "a calculated one from the Open Quantum Materials Database"}, "ground_state": {"method": "r²SCAN", "program": "dft", "energy_above_hull_meV_per_atom": 51, "band_gap_eV": 0.87, "magnetic_order": "none"}, "notes_on_the_results": {"notes": ["With 2% less and more volume (steps of 0.02 in ln V), and the shape and atoms relaxed, the pressure changes by +3.10 and −2.84 GPa, which is a bulk modulus of 148 GPa. Each 1% of volume changes a by 0.35%, b by 0.28% and c by 0.37%.", "The r²SCAN gap changes by +56 meV when squeezed and by −56 meV when stretched, so dE/d ln V is −2.82 eV and dE/dP is 19.0 meV per GPa.", "The gap stays direct, so the least direct gap has nearly the same slope."]}, "run_times": {"this_property": ["r²SCAN relaxation in a fixed cell, 6 runs (16 atoms, 200 k-points): from 18 s (1 step) to 46 s (5 steps) on 16 vCPUs (AMD EPYC), summing to 3.0 min.", "r²SCAN single point with band energies, 2 runs (16 atoms, bands at 42 k-points): 28 s (96 k-points) and 32 s (120 k-points) on 4 vCPUs (AMD EPYC).", "r²SCAN single point with band energies (16 atoms, 120 k-points, bands at 42 k-points): 12 s on 16 vCPUs (AMD EPYC).", "Together these used 54 vCPU-minutes."]}}